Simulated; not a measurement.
{"formula": "Ti2Rh5Ir", "space_group": "Amm2", "property": "optical response and colour of a metal", "method": {"name": "r²SCAN", "program": "dft", "known_error": "In our tests on 21 metals, its reflectance near 633 nm missed the measured one by 4 percentage points in the median, but by 19 to 28 in copper, TiN and AuAl₂, and in an earlier test by 38 in VN."}, "notes": ["The spectrum is that of independent particles, without local fields or spin–orbit coupling. The free electrons' damping isn't calculated, but taken as 0.1 eV. The transitions between bands are smeared by 0.1 eV, and their lifetimes, which would smooth peaks and dips, are left out.", "A reflectance is a flat surface's at normal incidence, and the colour is that of its mirror reflection in daylight. They and ε are means over polarisations. The film is free-standing and has that mean ε, and the sunlight is AM1.5G. The sphere is far smaller than the wavelength, and a value for a range is a mean over photon energy.", "The lowest plasmon is taken as the first energy at which ε₁ rises through zero with an ε₂ under 2, or under 5 if that zero is sharp. The strongest peak of energy loss can lie far higher. Over 8 eV ε₁ often grazes zero, so the plasmon can be many eV wide, and another zero could have counted. Its energy hasn't been tested against measurement.", "The remaining notes are on the crystal's structure and ground state.", "The crystal lies 27 meV per atom above another structure of this formula, one from Alexandria in space group Pbam."], "structure": {"cell": {"a": 4.346, "b": 5.455, "c": 9.48}, "sites": [["Ti", "2a", 0, 0, 0], ["Ti", "2b", 0.5, 0, 0.3348], ["Rh", "2a", 0, 0, 0.501], ["Rh", "4d", 0, 0.2494, 0.75], ["Rh", "4e", 0.5, 0.2486, 0.584], ["Ir", "2b", 0.5, 0, 0.8332]], "relaxed_in": "r²SCAN", "starting_structure": "a calculated one from the Open Quantum Materials Database"}, "values": {"unscreened_plasma_energy_of_free_electrons_eV": 4.9, "least_unscreened_plasma_energy_over_polarisations_eV": 4.73, "polarisation_of_plasmon_and_onset": "none, as they are those of the mean ε", "lowest_plasmon_eV": 10.32, "interband_onset_eV": null, "reflectance_percent": {"450 nm": 68, "550 nm": 65, "633 nm": 61, "650 nm": 60}, "permittivity_at_633_nm": {"ε1": 15, "ε2": 40}, "interband_ε2": {"0.5 eV": 57, "0.75 eV": 46, "1 eV": 39, "1.25 eV": 32, "1.5 eV": 36, "2 eV": 40, "3 eV": 35, "5 eV": 7.6}, "colour_CIELAB": {"L*": 84, "a*": -2, "b*": -3, "C*": 4}, "sunlight_absorbed_by_an_opaque_piece_percent": 36, "daylight_through_a_10_nm_film_percent": 8, "width_of_hyperbolic_range_eV": 0.0, "absorption_of_a_small_sphere_in_water_um2_per_um3": {"400 to 700 nm": 5.7, "700 to 1350 nm": 3.2}, "mean_interband_ε2_from_800_to_2500_nm": 40}, "ground_state": {"method": "r²SCAN", "program": "dft", "energy_above_hull_meV_per_atom": 27, "magnetic_order": "none"}, "notes_on_the_results": {"notes": ["The free electrons' plasma energy is 4.90 eV (5.1 along a, 4.7 along b and 4.8 along c). The mean ε₁ first rises through zero at 1.05 eV, but with an ε₂ of 38 that is too damped to count as a plasmon. The lowest zero that is sharp, or has little loss, is the plasmon at 10.32 eV.", "Up to 8 eV, the mean ε₂ of the transitions between bands has a local peak of 51 at 2.3 eV. It is already over 1 at 0.3 eV, the lowest energy that is looked at, so no onset is given. A clear window, in which it stays under 1 just above the plasmon, is looked for only where the plasmon lies under 5 eV.", "The absorption of a small sphere of it in water has no strong, clear peak between 0.5 and 5 eV, but rises to 48 μm² per μm³ by 5 eV. The sphere's plasmon needs ε₁ near −3.5 and a small ε₂.", "From 0.80 eV to 1.06 eV, ε₁ is negative for one polarisation and positive for another, and that is the widest of several such stretches. But to count as hyperbolic it has to be larger in size than ε₂ in both, and no such range is 0.05 eV wide. Within that stretch it comes nearest at 0.92 eV, where ε is −16 + 45i along a, 4.3 + 46i along b and 0.49 + 48i along c."]}, "run_times": {"this_property": ["r²SCAN single point with independent-particle optics (8 atoms, 576 k-points, 288-point k-mesh for the optics, 141 bands, k·p interpolation between the k-points): 4.2 min on 4 vCPUs (Intel Xeon)."]}}